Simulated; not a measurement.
{"formula": "Rb3Tb3TeS8", "space_group": "R-3m", "property": "refractive index and optical absorption", "method": {"name": "r²SCAN+rVV10 by independent particles, moved to HSE06's gap, without excitons, local fields, phonons or spin–orbit coupling", "program": "our DFT code", "known_error": "We have no test with 4f electrons held in the core, and in our tests on 54 other crystals with direct gaps over 1.2 eV, it missed the refractive index measured below the gap by 3% on average."}, "notes": ["If p, d or f levels of Te form a band edge, spin–orbit coupling mixes them, which can shrink the spread between polarisations. The 4f electrons of Tb are held in the core, so every transition from or to them is missing, and the real crystal can absorb light below these onsets.", "The onsets share the error of HSE06's gap. In our tests on six semiconductors with 4f electrons in the core, HSE06's gap was narrower than the measured one, mostly an edge of absorption, by 0.35 eV on average and by up to 0.6.", "Coordinates of k are in the reciprocal axes of the conventional cell.", "The remaining notes are on the crystal's structure and ground state.", "Tb is calculated as trivalent, with its 4f electrons held in the core, so their moment and levels are left out. Its PAW file is pslibrary's, regenerated with an added f projector that was set by agreement with VASP.", "The gap in r²SCAN+rVV10 is usually too narrow, but the 4f levels that are left out, above all Pr's and Tb's, can really lie inside a wide gap, and make the real one narrower still.", "The ground state's values with spin–orbit coupling are our DFT code's without it, plus the changes that VASP finds in r²SCAN, since our DFT code can't add it with our PAW files that hold 4f electrons in the core."], "caution": "Some of these results are doubtful; see the notes after them.", "values": {"refractive_index_at_long_wavelengths": 2.42, "electronic_permittivity": 5.85, "refractive_index_at_589_nm": 2.7, "refractive_index_at_589_nm_by_polarisation": {"across c": 2.84, "along c": 2.41}, "birefringence_at_long_wavelengths": 0.247, "birefringence_at_589_nm": 0.428, "abbe_number": null, "onset_of_direct_absorption_at_1_per_μm_eV": 2.64, "onset_above_band_gap_eV": 0.14, "onset_of_direct_absorption_at_10_per_μm_eV": 2.69, "direct_absorption_at_589_nm_per_μm": 0, "efficiency_of_an_ideal_solar_cell_0.5_μm_thick_by_direct_absorption_percent": 9.3}, "structure": {"cell": {"a": 8.004, "c": 23.183}, "sites": [["Rb", "9d", 0.5, 0, 0.5], ["Tb", "9e", 0.5, 0, 0], ["Te", "3a", 0, 0, 0], ["S", "6c", 0, 0, 0.2691], ["S", "18h", 0.1622, 0.8378, 0.0633]], "relaxed_in": "r²SCAN+rVV10", "starting_structure": "a calculated one from the Alexandria database"}, "ground_state": {"method": "r²SCAN+rVV10", "program": "our DFT code", "energy_above_hull_meV_per_atom": 18, "magnetic_order_without_4f_moments": "none"}, "notes_on_the_results": {"notes": ["Every transition is moved up by 0.41 eV, which makes the least direct gap 2.64 eV, as in HSE06. The band gap in HSE06 is 2.50 eV, and without phonons nothing is absorbed between the two.", "The transition across r²SCAN+rVV10's least direct gap, at the zone-boundary point k = (0.5, 0, 0.5), is allowed: its Kane energy 2|p|²/m is 2.77 eV, as a mean over polarisations (4.1 across c and 0.08 along c).", "Some polarisation reaches 1 per μm at 2.64 eV, and at 2.93 eV all of them do, a spread of 0.29 eV. By axis, it is first reached at 2.64 eV across c and 2.93 eV along c.", "Up to 10 eV, the mean ε₂, smoothed by 0.1 eV, has peaks of 5.3 at 2.9 eV, 5.7 at 3.6 eV, 7.6 at 4.2 eV and 6.3 at 7.1 eV.", "The mean index rises by 0.4562 from 656 to 486 nm, for an Abbe number of 3.7, which doesn't count, since the crystal absorbs at or near those wavelengths.", "Sunlight (AM1.5G) offers 6.2 mA/cm² above the band gap of 2.50 eV, of which a film 500 nm thick on a mirror, with no reflection at its front, absorbs 4.6 by direct transitions. With only the radiative loss of a perfect absorber with that gap, a film's efficiency would be 9.3%.", "Spin–orbit coupling, which is left out, narrows the least direct gap by an estimated 0.07 eV, and may move the onsets by as much."]}, "run_times": {"this_property": ["Our DFT code, HSE06 single point with band energies (15 atoms, 25 k-points, bands at 4 k-points): 3.1 min on 16 vCPUs (Intel Xeon).", "Our DFT code, r²SCAN+rVV10 single point with independent-particle optics (15 atoms, 50 k-points, 153 bands, k·p interpolation between the k-points): 1.7 min on 4 vCPUs (Intel Xeon).", "Our DFT code, r²SCAN+rVV10 single point with independent-particle optics (15 atoms, 50 k-points, 1 k-point for the optics, 43 empty bands): 61 s on 4 vCPUs (Intel Xeon).", "Together these used 61 vCPU-minutes."]}}